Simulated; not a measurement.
{"formula": "SrNiPdSi2", "space_group": "I-4m2", "property": "relaxed structure and formation energy", "method": {"name": "r²SCAN", "program": "dft", "known_error": "On alloys and other crystals with few anions or none in our tests, it missed measured formation enthalpies by 0.05 eV per atom and volumes by 1.5% on average. Its competing phases and elements may have used any of our builds. Put on one zero, their energies agreed within 0.13 meV per atom in nine of ten, but about one magnetic run in fifty ended in another state."}, "notes": ["A learned potential took the relaxation's first steps, and DFT finished it. No distortion of lower symmetry was looked for, except any that an order of spins or orbitals brings, so the crystal may be unstable against one.", "The hull is built from a list of measured and predicted phases of these elements, in the same method. Most of those were relaxed by a learned potential and then loosely by DFT, which in a few left the potential's cell as it was.", "In our tests the cohesive energies of 22 transition metals missed by 0.4 eV per atom on average, and a compound carries its elements' errors in proportion.", "The states at the Fermi level are averaged over about 0.1 eV.", "Our list of phases has no other structure of this formula, so none was compared."], "values": {"formation_energy_eV_per_atom": -0.631, "energy_above_hull_meV_per_atom": 53, "cohesive_energy_eV_per_atom": 4.61, "band_gap_eV": 0.0, "states_at_fermi_level_per_eV_per_atom": 0.57, "unenhanced_sommerfeld_coefficient_mJ_per_K2_per_mol_of_atoms": 1.34, "density_g_per_cm3": 5.84, "volume_Å3_per_atom": 17.58, "magnetic_order": "none", "dimensions_of_bonding": 3, "is_polar": false, "nearest_neighbours_Å": {"Ni–Si": 2.4, "Pd–Si": 2.4, "Sr–Si": 3.25}, "neighbours": {"Sr": "8 Si at 3.25 Å, 4 Ni at 3.26 Å and 4 Pd at 3.26 Å [2 more Si at 3.67 Å]", "Ni": "4 Si at 2.40 Å, 4 Pd at 2.97 Å and 4 Sr at 3.26 Å", "Pd": "4 Si at 2.40 Å, 4 Ni at 2.97 Å and 4 Sr at 3.26 Å", "Si": "2 Ni at 2.40 Å, 2 Pd at 2.40 Å, 1 Si at 2.65 Å and 4 Sr at 3.25 Å [1 more Sr at 3.67 Å]"}, "lowest_mixture_of_other_formulas": [{"formula": "SrPd2Si2", "space_group": "I4/mmm", "share_of_atoms": 0.4, "formation_energy_eV_per_atom": -0.763, "structure_is_from": "the Materials Project"}, {"formula": "SrNi5Si3", "space_group": "Cmcm", "share_of_atoms": 0.36, "formation_energy_eV_per_atom": -0.587, "structure_is_from": "Alexandria"}, {"formula": "Sr2PdSi3", "space_group": "Fmmm", "share_of_atoms": 0.24, "formation_energy_eV_per_atom": -0.701, "structure_is_from": "Alexandria"}], "energy_above_that_mixture_meV_per_atom": 53}, "structure": {"cell": {"a": 4.195, "c": 9.989}, "sites": [["Sr", "2a", 0, 0, 0], ["Ni", "2c", 0, 0.5, 0.25], ["Pd", "2d", 0, 0.5, 0.75], ["Si", "4e", 0, 0, 0.3671]], "relaxed_in": "r²SCAN", "before_relaxation": {"source": "a calculated one from the Alexandria database", "space_group": "I-4m2", "cell": {"a": 4.224, "c": 10.028}, "sites": [["Sr", "2a", 0, 0, 0], ["Ni", "2c", 0, 0.5, 0.25], ["Pd", "2d", 0, 0.5, 0.75], ["Si", "4e", 0, 0, 0.3682]]}}, "notes_on_the_results": {"notes": ["The formation energy is relative to fcc Sr (ferromagnetic in r²SCAN, unlike the real metal; the moments lower that metal by about 8 meV per Sr atom), ferromagnetic fcc Ni, fcc Pd (ferromagnetic in r²SCAN, unlike the real metal; the moments lower that metal by about 10 meV per Pd atom) and diamond Si.", "No lower state came from starting with parallel or opposed spins. The first, coarse run had moments, which died in the relaxation."]}, "run_times": {"relaxation_and_ground_state": ["The learned potential PET-OMat, first guess at the structure, which DFT may not use (5 atoms): 14 s on 4 vCPUs (Intel Xeon).", "r²SCAN single point, 11 runs: from 7 s (5 atoms, 128 k-points, spin-polarised) to 29 s (10 atoms, 216 k-points, spin-polarised, light settings) on 4 vCPUs (AMD EPYC), summing to 1.9 min.", "r²SCAN single point (10 atoms, 256 k-points, spin-polarised, light settings): 14 s on 16 vCPUs (AMD EPYC).", "r²SCAN relaxation, 2 runs (5 atoms, 512 k-points, spin-polarised, 5 steps): 7 to 9 s each on 16 vCPUs (AMD EPYC).", "r²SCAN relaxation (5 atoms, 972 k-points, 4 steps): 15 s on 4 vCPUs (AMD EPYC).", "r²SCAN single point with band energies (5 atoms, 512 k-points, bands at 210 k-points): 13 s on 4 vCPUs (AMD EPYC).", "Together these used 19 vCPU-minutes."]}}